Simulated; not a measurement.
{"material": "amorphous Si₇₀Ba₂₀La₁₀ oxynitride with 16% N", "nominal_atomic_percent": {"Ba": 7.63, "La": 3.82, "N": 9.89, "O": 51.94, "Si": 26.71}, "how_its_cells_were_made": "The learned potential PET-MAD-S 1.6 cooled 6 melts of about 101 atoms (starting temperature 3900 to 4200 K) at 86 to 92 K/ps, with its pressure corrected to DFT's, to 45% of their starting temperature, and then to 300 K in a few ps. VASP, in r²SCAN+rVV10 without spin, then relaxed each glass's atoms and volume at 0 K. Springs kept the hot anions from pairing. So fast a quench leaves more disorder than a real glass has, and the composition may really crystallise or unmix.", "cell": "Number 1 of 6. One cell's values scatter about the glass's.", "atoms_in_the_cell": {"Ba": 8, "La": 4, "N": 10, "O": 53, "Si": 27}, "structure": {"method": "A learned potential's quench, last relaxed in r²SCAN+rVV10 by our DFT code.", "cubic_cell_side_angstrom": 11.366, "positions_angstrom": {"Ba": [[7.16, 10.05, 4.62], [1.84, 6.75, 3.85], [3.25, 1.04, 3.8], [3.67, 9.29, 6.16], [7.03, 7.41, 0.83], [3.87, 8.85, 9.85], [11.21, 1.8, 6.66], [9.41, 3.8, 9.97]], "La": [[0.95, 7.07, 7.93], [5.29, 3.6, 10.53], [6.53, 0.17, 0.94], [5.56, 5.06, 4.22]], "N": [[3.39, 5.21, 5.76], [1.59, 3.21, 4.63], [10.15, 3.34, 4.74], [1.47, 5.24, 9.43], [4.06, 4.68, 8.53], [7.08, 2.65, 1.62], [2.68, 2.6, 9.67], [8.16, 5.27, 5.78], [10.08, 6.72, 1.48], [4.85, 1.44, 0.15]], "O": [[7.87, 7.92, 5.8], [7.44, 4.76, 11.29], [5.8, 9.36, 2.27], [9.64, 6.95, 10.01], [6.39, 0.72, 3.28], [7.17, 5.33, 2.5], [10.42, 10.46, 9.57], [5.61, 6.34, 6.77], [0.05, 4.78, 0.26], [3.43, 9.04, 3.57], [7.84, 11.02, 8.7], [6.32, 4.0, 7.08], [1.72, 3.71, 7.31], [5.65, 9.51, 8.01], [11.31, 0.41, 0.41], [2.34, 5.82, 0.81], [2.25, 1.39, 1.22], [1.63, 11.02, 5.63], [8.81, 0.09, 11.1], [4.72, 0.06, 5.6], [10.98, 10.32, 7.16], [9.79, 6.96, 7.26], [7.18, 2.76, 9.2], [3.25, 7.17, 7.69], [10.58, 10.37, 4.7], [4.11, 6.09, 2.71], [8.47, 2.71, 6.74], [3.75, 10.65, 1.39], [9.34, 4.05, 1.53], [0.63, 7.27, 10.92], [1.15, 0.49, 8.61], [9.72, 10.8, 2.15], [8.03, 8.52, 8.78], [10.13, 9.11, 0.27], [0.93, 8.43, 5.83], [8.44, 8.44, 2.87], [5.03, 3.02, 3.46], [1.34, 9.18, 8.83], [3.76, 8.07, 1.08], [9.77, 1.54, 8.93], [3.71, 2.44, 6.14], [6.06, 1.47, 7.19], [7.74, 5.9, 8.44], [4.88, 5.93, 0.08], [2.83, 11.31, 10.41], [7.37, 3.07, 4.39], [0.14, 4.83, 2.91], [0.13, 2.25, 2.52], [10.0, 6.85, 4.39], [3.69, 0.55, 8.0], [6.41, 9.63, 10.54], [0.86, 11.1, 2.72], [11.16, 8.65, 2.89]], "Si": [[0.16, 3.38, 3.79], [4.19, 9.26, 2.19], [6.89, 9.7, 8.99], [7.06, 2.64, 7.62], [9.17, 0.19, 9.45], [10.56, 5.06, 1.62], [4.06, 5.78, 7.26], [2.62, 1.04, 9.17], [6.97, 5.47, 7.05], [10.92, 10.24, 3.13], [2.52, 4.01, 8.79], [3.84, 6.4, 1.17], [2.61, 3.69, 5.88], [4.54, 1.15, 6.74], [10.05, 10.74, 0.52], [0.37, 10.43, 8.61], [3.47, 0.61, 0.41], [7.67, 4.2, 1.44], [8.63, 3.6, 5.3], [6.49, 2.33, 3.16], [1.25, 5.7, 10.99], [8.96, 6.81, 5.68], [0.44, 9.97, 5.78], [0.75, 1.03, 1.69], [8.79, 7.16, 8.59], [9.8, 7.67, 2.95], [10.46, 7.56, 11.36]]}}, "density": {"method": "The volume that VASP's r²SCAN+rVV10 gave after the learned potential's quench.", "known_error": "It was 4% from the measured density (root mean square) in 45 oxide glasses and dense films.", "g_per_cm3": 3.85}, "thermal_conductivity": {"method": "Calculated by the harmonic theory of Allen and Feldman, in r²SCAN+rVV10 without spin, by our plane-wave PAW DFT code. That relaxed the cell's atoms again at its volume, to 0.003 eV/Å, and found its force constants by perturbation theory, at 500 eV and Γ. They were interpolated to 4×4×4 wavevectors, with the long-ranged forces of the Born charges. A mode's diffusivity sums its couplings to the others by the heat flux, and we gave that sum's delta function a Gaussian's standard deviation of 1.3 meV, which is four spacings of the lower half of the modes. The modes have Bose–Einstein statistics, and the structure is frozen at every temperature. Anharmonicity, the long free paths of sound waves, any electrons' heat and a film's interfaces are left out.", "known_error": "It usually reads low, and it failed its check on films. For about 55 bulk oxide glasses at room temperature, it gave a median 0.8 of the measured value, and 0.65 to 1.1 for eight in ten. About a quarter of those were measured as diffusivities, which we multiplied by our own heat capacities. For 19 oxide and nitride films the median was 0.8 too, but that range was 0.5 to 1.6, and it predicted the changes between one laboratory's films no better than assuming none. In–Zn and In–Ga–Zn oxides read 0.45 to 0.75, and no oxide of Hf or Zr could be checked. Other temperatures are nearly unchecked, and the cold values can be much lower still, as Si₃N₄'s was at 100 K.", "at_300_k_w_per_m_k": 0.685, "along_x_y_and_z_at_300_k_w_per_m_k": [0.638, 0.623, 0.794], "by_temperature_w_per_m_k": {"100 K": 0.344, "150 K": 0.474, "200 K": 0.567, "250 K": 0.634, "300 K": 0.685, "400 K": 0.755, "500 K": 0.798, "600 K": 0.826}}, "dielectric_response": {"method": "Perturbation theory in r²SCAN+rVV10 by our DFT code, on a shifted 2×2×2 mesh, with the ions' part from the harmonic modes at Γ. One soft mode can dominate that part in a cell.", "known_error": "These weren't themselves checked against measurements. In 356 oxide cells both constants were a median 2% above those of a method in VASP, whose static constant erred by about 25% against measured oxides. That one was 1.6 to 1.8 times too high for five of nine films with much La or Zr, and only 0.4 to 0.6 of the four highest measured constants, those of Nb₂O₅, SrTa₂O₆, LaLuO₃ and a bismuth borate.", "electronic_dielectric_constant": 3.0, "static_dielectric_constant": 9.27, "mean_born_charges_e": {"Ba": 2.69, "La": 3.78, "N": -2.28, "O": -1.89, "Si": 3.2}}, "run_times": ["r²SCAN+rVV10 relaxation, perturbation theory with a field and Allen–Feldman sums in our DFT code (102 atoms): 668 s on 16 vCPUs (AMD EPYC)."]}